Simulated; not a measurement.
{"formula": "BaMgRhZn2", "space_group": "P4/mmm", "property": "orbital make-up of the electronic states", "method": {"name": "r²SCAN, with Löwdin's projections of the states", "program": "our DFT code", "known_error": "In our tests on 61 crystals, our DFT code and VASP agreed within 0.05 eV on a centre and 1 point on a share nine times in ten, but another choice of orbitals often changes a share by 10 to 60% of itself, and typically moves a centre by 0.1 eV, or by 0.3 for an early metal's d and 0.7 for a metal's p."}, "notes": ["Our DFT code projects the states on free atoms' orbitals, made orthogonal by Löwdin's method, and our own script averages over energy, so counts and shares are approximate.", "A shell's centre is the mean energy of the middle 80% of its filled states, over all its element's atoms, and its marks are the means around their 10% and 90% points. Its count includes its share of the bonds, so a formally empty shell has one too.", "In our tests against measurement (in arXiv:1505.05245 and arXiv:2007.11150), r²SCAN put the d states of Zn and Cd 1.6 to 3.2 eV too high.", "Energies are from the Fermi level, and states are counted down to −12 eV, or −17 for Ba 5p and Zn 3d. A shell may have gaps between its marks, so its centre is a mean and needn't be a level. Weight in a distant band can pull a mark far out, and the centre too.", "Densities of states are of both spins, and are converged to about 5%, except beside narrow peaks and in dips. Those at the Fermi level are averaged over about 0.1 eV, so beside a steep edge they take in its tail.", "The empty d shell of Ba is projected on for the shares, and not for the counts.", "The d shell of Ba is wide enough to take in part of the neighbours' states, so its weight at the Fermi level can be too high.", "These states are calculated without spin–orbit coupling, which would split Ba 5p."], "caution": "Some of these results are doubtful; see the notes after them.", "structure": {"cell": {"a": 4.939, "c": 4.924}, "sites": [["Ba", "1a", 0, 0, 0], ["Mg", "1c", 0.5, 0.5, 0], ["Rh", "1d", 0.5, 0.5, 0.5], ["Zn", "2e", 0, 0.5, 0.5]], "relaxed_in": "r²SCAN", "starting_structure": "a calculated one from the Alexandria database"}, "values": {"filled_shells": {"Ba 5p": {"electrons_per_atom": 6.0, "centre_eV": -14.21, "lower_mark_eV": -14.3, "upper_mark_eV": -14.1}, "Rh 4d": {"electrons_per_atom": 9.0, "centre_eV": -2.31, "lower_mark_eV": -3.5, "upper_mark_eV": -1.6}, "Zn 3d": {"electrons_per_atom": 10.0, "centre_eV": -6.95, "lower_mark_eV": -7.1, "upper_mark_eV": -6.8}}, "states_at_the_fermi_level_per_eV_per_atom": 0.56, "mean_states_per_eV_per_atom_in_ranges_from_the_fermi_level": {"−1.5 to 0 eV": 0.35, "−0.3 to 0 eV": 0.49, "0 to 0.3 eV": 0.44, "0 to 1.5 eV": 0.44}, "shares_at_the_fermi_level_percent": {"Ba 5d": 41, "Rh 4d": 8, "Zn 3d": 1, "the rest": 51}, "states_at_the_fermi_level_per_eV_per_atom_of_its_element": {"Ba 5d": 1.13, "Rh 4d": 0.22, "Zn 3d": 0.009}}, "ground_state": {"method": "r²SCAN", "program": "our DFT code", "energy_above_hull_meV_per_atom": 48, "magnetic_order": "none"}, "notes_on_the_results": {"notes": ["Within 1.5 eV of the Fermi level the density of states, per eV and atom and averaged over about 0.1 eV, is highest (0.70) at +0.65 eV. It stays above half of that from −0.33 to +1.03 eV. Within 1.5 eV of the Fermi level it is lowest (0.16) at +1.25 eV.", "The rest of the states lies in shells that aren't named, such as most elements' outer s, or in no orbital, as between the atoms. At the Fermi level it is so large that the named shells are a poor description. Most metals' empty p shells aren't projected on, so their neighbours' counts and shares take in part of that weight."]}, "run_times": {"this_property": ["Our DFT code, r²SCAN single point with density of states, 2 runs (5 atoms, 7×7×7 k-mesh, 13×13×13 k-mesh for the density of states): 23 to 24 s each on 4 vCPUs (AMD EPYC).", "Of these, the runs added for the analysis of the shells (methods run: r²SCAN) used 92 vCPU-seconds.", "Of these, the runs added for the analysis of the Fermi level (methods run: r²SCAN) used 96 vCPU-seconds.", "A calculation may also rest on runs that weren't added for it."]}}